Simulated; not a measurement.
{"material": "amorphous Ni₆₃Si₂₀B₁₇", "nominal_atomic_percent": {"B": 17.0, "Ni": 63.0, "Si": 20.0}, "how_its_cells_were_made": "The learned potential PET-MAD-S 1.6 cooled 6 melts of about 100 atoms (starting temperature 2300 to 2600 K) at 64 to 71 K/ps, with its pressure corrected to DFT's, to 45% of their starting temperature, and then to 300 K in a few ps. VASP, in r²SCAN at one k-point, without spin, then relaxed each glass's atoms and volume at 0 K. So fast a quench leaves more disorder than a real glass has, and the composition may really crystallise or unmix.", "cell": "Number 1 of 6. One cell's values scatter about the glass's.", "atoms_in_the_cell": {"B": 16, "Ni": 62, "Si": 20}, "structure": {"method": "A learned potential's quench, relaxed in r²SCAN by VASP.", "cubic_cell_side_angstrom": 9.948, "positions_angstrom": {"B": [[3.96, 8.4, 4.62], [6.6, 4.58, 2.23], [2.15, 3.27, 8.44], [6.18, 5.75, 3.83], [7.1, 2.92, 1.38], [8.78, 1.27, 7.38], [1.48, 1.36, 8.86], [4.71, 4.4, 6.4], [2.98, 0.31, 8.74], [5.78, 2.58, 9.06], [5.65, 0.68, 6.3], [4.14, 2.39, 4.11], [7.69, 0.51, 8.73], [4.93, 0.63, 2.17], [3.69, 7.41, 2.83], [2.38, 9.38, 4.99]], "Ni": [[8.21, 4.55, 0.87], [8.08, 5.92, 7.01], [3.98, 5.92, 7.42], [2.42, 4.66, 9.87], [2.67, 3.78, 3.88], [6.82, 1.81, 7.45], [2.6, 1.64, 7.28], [3.84, 7.36, 0.83], [3.78, 8.44, 8.42], [0.41, 2.59, 7.6], [1.46, 9.37, 7.83], [3.69, 9.87, 0.64], [2.26, 5.82, 2.39], [6.62, 3.84, 6.32], [9.62, 0.67, 9.37], [0.15, 7.1, 7.55], [6.07, 1.08, 0.53], [9.5, 6.67, 5.0], [2.58, 1.39, 4.8], [5.64, 2.47, 2.67], [2.48, 7.59, 6.38], [6.55, 4.61, 8.65], [8.55, 8.76, 4.09], [5.12, 0.47, 4.27], [3.99, 6.34, 4.6], [0.73, 2.37, 2.75], [0.31, 0.79, 5.95], [4.25, 3.62, 8.27], [3.86, 9.75, 6.28], [6.08, 7.01, 8.31], [7.56, 0.36, 5.67], [2.0, 7.61, 4.03], [8.86, 9.21, 7.5], [7.81, 8.64, 9.74], [9.49, 6.75, 0.92], [8.07, 3.15, 3.15], [6.11, 7.8, 4.17], [1.97, 7.03, 9.32], [1.66, 8.27, 1.51], [9.38, 9.37, 1.62], [2.66, 3.94, 6.42], [7.84, 2.48, 9.51], [3.29, 9.4, 3.03], [3.26, 1.77, 2.41], [0.93, 9.81, 3.6], [6.04, 6.0, 5.81], [4.59, 2.34, 6.04], [5.38, 8.7, 2.08], [6.36, 9.31, 7.61], [5.1, 4.14, 4.42], [0.62, 2.77, 0.18], [4.76, 0.99, 8.37], [0.16, 4.68, 6.31], [0.02, 4.95, 8.99], [4.81, 5.63, 2.37], [8.67, 2.64, 5.64], [3.07, 2.18, 9.91], [5.39, 3.82, 0.65], [7.98, 5.98, 2.91], [0.16, 4.61, 3.7], [6.53, 6.52, 0.84], [7.21, 0.45, 2.72]], "Si": [[7.58, 7.91, 6.04], [8.88, 1.69, 1.43], [4.6, 5.68, 9.58], [6.57, 2.2, 4.73], [0.24, 8.44, 9.5], [8.43, 3.73, 7.73], [4.89, 7.78, 6.44], [3.41, 3.88, 1.77], [5.53, 8.75, 9.77], [1.51, 0.68, 1.31], [8.13, 6.32, 9.15], [9.05, 1.1, 3.93], [7.54, 8.13, 2.14], [1.8, 5.61, 4.99], [0.53, 4.65, 1.44], [0.44, 8.54, 5.77], [0.08, 7.41, 2.96], [1.78, 5.56, 7.67], [0.97, 2.88, 5.15], [8.07, 4.85, 4.92]]}}, "density": {"method": "The volume that VASP's r²SCAN gave after the learned potential's quench.", "known_error": "Against 31 measured amorphous metals it was 3% high on average, and its root-mean-square error in a change was 9%.", "g_per_cm3": 7.38}, "resistivity": {"method": "Calculated by the Kubo–Greenwood formula, in r²SCAN without spin, by our plane-wave PAW DFT code, at 500 eV on a shifted 3×3×3 mesh. The formula's delta function is broadened to a half-width of 0.1 eV at 1/e of its height. The conductivity is averaged over the axes. The structure is VASP's relaxed one, with no thermal motion, so the temperature enters only by the Fermi function. Spin–orbit coupling, localisation beyond the cell, and a real sample's impurities, voids and surfaces are left out.", "known_error": "It narrowly missed our bar on 93 measured amorphous metals with under 40% of Mn, Fe and Co. It was about 10% low on average, and the root-mean-square error of the logarithm was 26% (32% among films), against 53% for one constant. By a split made afterwards, the 71 that are based on transition metals give 21% against 28%, with 83% of clearly different pairs in the right order, where our bar is 85%. All ten that measure over 300 µΩ cm came out at 0.4 to 0.7 of that. Only one of the 93 held nitrogen, and none was a boride or phosphide of an early transition metal.", "at_300_k_microohm_cm": 164.0, "at_other_broadenings_microohm_cm": {"0.05 eV": 162.0, "0.2 eV": 162.0, "0.4 eV": 162.0}, "notes_on_the_results": {"cautions": ["Among the checked alloys that were calculated at 100 to 200 µΩ cm, one constant did as well as this method (22%), so a small difference from another such alloy may not be real."]}}, "density_of_states": {"method": "Our sums over the same levels, in r²SCAN without spin, by our plane-wave PAW DFT code, each broadened by exp(−x²/s²) with s = 0.15 eV, and counting both spins.", "known_error": "It wasn't checked against measurements. A measured Sommerfeld coefficient is larger than the bare one, by the electrons' coupling to vibrations and spins.", "at_the_fermi_level_per_ev_and_atom": 0.42}, "run_times": ["r²SCAN ground state and Kubo–Greenwood sums in our DFT code (98 atoms): 137 s on 16 vCPUs (AMD EPYC)."]}